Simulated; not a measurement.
{"formula": "C7H8N2O3S", "space_group": "P-1", "property": "band gap", "method": {"name": "HSE06, without phonons or spin–orbit coupling, but for the values that name the coupling", "program": "dft", "known_error": ""}, "notes": ["Coordinates of k are in the reciprocal axes of the conventional cell."], "structure": {"cell": {"a": 3.962, "b": 9.544, "c": 10.401, "alpha": 90.64, "beta": 93.66, "gamma": 91.54}, "sites": [["C", "2i", 0.0308, 0.2295, 0.4205], ["C", "2i", 0.1762, 0.8972, 0.628], ["C", "2i", 0.1885, 0.5767, 0.6948], ["C", "2i", 0.3158, 0.1975, 0.9661], ["C", "2i", 0.3633, 0.3513, 0.7817], ["C", "2i", 0.3594, 0.4441, 0.6855], ["C", "2i", 0.4787, 0.791, 0.2277], ["H", "2i", 0.0113, 0.9867, 0.6334], ["H", "2i", 0.1155, 0.2194, 0.5214], ["H", "2i", 0.1221, 0.2068, 0.1402], ["H", "2i", 0.2488, 0.249, 0.3642], ["H", "2i", 0.2927, 0.8812, 0.7244], ["H", "2i", 0.3218, 0.0462, 0.1012], ["H", "2i", 0.3735, 0.923, 0.5633], ["H", "2i", 0.4768, 0.4167, 0.5976], ["O", "2i", 0.0726, 0.6209, 0.7936], ["O", "2i", 0.1649, 0.6432, 0.5825], ["O", "2i", 0.3321, 0.8271, 0.3217], ["N", "2i", 0.2427, 0.1458, 0.0778], ["N", "2i", 0.4794, 0.1295, 0.8793], ["S", "2i", 0.1892, 0.3704, 0.9282]], "relaxed_in": "r²SCAN+rVV10", "starting_structure": "a measured one from the Crystallography Open Database"}, "values": {"band_gap_eV": 3.33, "gap_type": "indirect", "valence_top_at": "zone-boundary point k = (0.5, −0.5, 0)", "conduction_bottom_at": "Γ", "least_direct_gap_eV": 3.58, "least_direct_gap_at": "zone-boundary point k = (0.5, 0, 0)", "band_gap_with_spin_orbit_eV": 3.33}, "ground_state": {"method": "r²SCAN+rVV10", "program": "dft", "energy_above_hull_meV_per_atom": 206, "band_gap_eV": 2.53, "magnetic_order": "none"}, "notes_on_the_results": {"notes": ["Spin–orbit coupling doesn't change the gap in r²SCAN on this structure, and so is taken not to change HSE06's."]}, "run_times": {"this_property": ["HSE06 single point with band energies (42 atoms, 24 k-points, bands at 4 k-points): 22 s on 16 vCPUs (AMD EPYC).", "r²SCAN single point, 2 runs (42 atoms): 6 s (24 k-points) and 13 s (96 k-points) on 16 vCPUs (AMD EPYC).", "r²SCAN single point with band energies, 2 runs (42 atoms, 24 k-points): 8 s (bands at 52 k-points) and 14 s (bands at 121 k-points) on 16 vCPUs (AMD EPYC).", "r²SCAN+SOC single point with band energies (42 atoms, 24 k-points, with a search for the band edges over many further k-points): 22 s on 16 vCPUs (AMD EPYC).", "Together these used 23 vCPU-minutes.", "Of these, the runs added for a study of the band edges with spin–orbit coupling (methods run: r²SCAN, r²SCAN+SOC) used 17 vCPU-minutes.", "A calculation may also rest on runs that weren't added for it."]}}